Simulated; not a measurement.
{"formula": "Rh2O3", "space_group": "Pbcn", "property": "point defect", "of": {"defect": "interstitial O"}, "method": {"name": "r²SCAN supercell at one k-point, searched from several starting structures in PBEsol, corrected for its size, and set against HSE06's band edges", "program": "VASP 6.6.1, with our DFT code for the band edges and the permittivity, and pydefect 0.10.1 for the correction"}, "notes": ["Charges from +2 to −2 were calculated, in a supercell of 80 atoms whose images lie 10.4 Å apart. There, at one mean-value k-point, away from Γ, VASP relaxed 23 defect structures with PBEsol, and then, with r²SCAN, the best at each charge that the defect held. A relaxation stops, often at its first step in the second functional, once it is predicted to gain under 4 meV more in the first or 8 meV in the second, and that gain is counted. One that runs out of steps may have up to 50 meV left. The size correction (after Kumagai and Oba) uses a static permittivity of 15.7 to 18.1 by axis.", "O₂ is taken as no richer than at 1000 K and 1 bar, and all else is at 0 K.", "The remaining notes are on the crystal's structure and ground state.", "The measured crystal that matches it was made under high pressure, and may be only metastable at normal pressure."], "caution": "Some of these results are doubtful; see the notes after them.", "values": {"host_band_gap_eV": 2.54, "stable_charges": [2, 0, -2], "transition_levels": [{"charges": "+2/0", "above_valence_band_eV": 0.77, "below_conduction_band_eV": 1.77}, {"charges": "0/-2", "above_valence_band_eV": 2.36, "below_conduction_band_eV": 0.18}], "formation_energy_with_fermi_level_at_valence_band_top_eV": {"+2": 2.86, "+1": 3.79, "0": 4.4, "-1": 6.86, "-2": 9.12}, "formation_energy_with_fermi_level_in_mid_gap_eV": 4.4, "growth_for_these_energies": {"favours_the_defect": "most", "chemical_potentials_from_elements_at_0_K_eV": {"O": -1.27}, "in_equilibrium_with": ["solid RhO₂ from the Materials Project"]}, "opposite_growth": {"chemical_potentials_from_elements_at_0_K_eV": {"O": -1.49}, "in_equilibrium_with": ["elemental Rh"], "adds_to_formation_energy_eV": 0.22}, "capture_of_a_carrier": {"charge_before": 2, "captures": "electron", "zero_phonon_line_eV": 1.61, "relaxation_energy_eV": 0.11, "mean_phonon_energy_meV": 48, "huang_rhys_factor": 2.2, "classical_barrier_to_nonradiative_capture_eV": 5.15, "emission_peak_if_radiative_eV": 1.5, "emission_width_at_300_K_eV": 0.2}}, "structure": {"cell": {"a": 7.265, "b": 5.183, "c": 5.389}, "sites": [["Rh", "8d", 0.1063, 0.2497, 0.0308], ["O", "4c", 0, 0.5511, 0.25], ["O", "8d", 0.1512, 0.1062, 0.3872]], "relaxed_in": "r²SCAN", "starting_structure": "a measured one from the Crystallography Open Database"}, "ground_state": {"method": "r²SCAN", "program": "our DFT code", "energy_above_hull_meV_per_atom": 0, "magnetic_order": "none"}, "notes_on_the_results": {"notes": ["Aligned by the mean electrostatic potential, HSE06's valence-band top lies 1.01 eV below r²SCAN's, and its conduction-band bottom 0.59 eV above r²SCAN's, whose gap is 0.94 eV with the supercell's settings. Unless it is said below, a deep level stays put while those edges move, so its depth changes by that edge's shift.", "The level (+2/0) takes more than one electron at once (negative U), and there the charge +1 lies 0.16 eV higher. The level (0/−2) takes more than one electron at once (negative U), and there the charge −1 lies 0.10 eV higher.", "At a charge of −2, it has 2 Rh at 1.91 Å and 3 O at 2.14 to 2.27 Å, and 2 O atoms have moved 0.7 to 0.8 Å away from it. At a charge of 0, it has 1 O at 1.43 Å. At a charge of +2, it has 4 Rh at 1.94 to 2.22 Å and 3 O at 2.01 to 2.27 Å, and one O atom has moved 1.0 Å away from it.", "From its element at 0 K, whatever else that would form, it costs 1.27 eV less.", "At a charge of +2 the defect can capture an electron from the conduction-band bottom, which frees 1.61 eV. The atoms then move, by 0.8 amu^½ Å in mass-weighted distance, and give 0.11 eV to phonons, so the emission peaks at 1.50 eV. By the forces that set off that motion, the phonons' mean energy is 48 meV, and so the Huang–Rhys factor is 2.2. That makes the band 0.17 eV wide at half its height in the cold, and 0.20 eV at 300 K. The two states' parabolas cross 5.2 eV up, which is the classical barrier to capture without light. Any error in HSE06's gap passes into these energies. This capture is at the level (+2/+1), 0.93 eV above the valence-band top and 1.61 eV below the conduction-band bottom. That isn't among the levels above, since the state at a charge of +1 misses being stable by 0.16 eV where it comes nearest. In that state, with one unpaired electron and 75% of the atoms' spin on two O and two Rh, it has 4 Rh at 1.92 to 2.22 Å and 3 O at 1.99 to 2.30 Å, and one O atom has moved 1.0 Å away from it. Stiff modes rule the phonons' mean energy, so the Huang–Rhys factor is a lower bound. In our tests in GaN, this method's emission peaks were 0.15 to 0.9 eV too low.", "That near the conduction-band bottom, and at so high a charge, (0/−2) may not lie in the gap at all, given the error of the correction for the cell's size. Not every starting structure settled in the search for a distortion that traps a hole at a charge of −2, so a lower state at a charge of −1 may have been missed.", "The level (+2/0) lies inside r²SCAN's own valence band, and would leave the gap if it moved with that edge to HSE06's. The level (0/−2) lies inside r²SCAN's own conduction band, and would leave the gap if it moved with that edge to HSE06's. Each charge's spin was chosen at a k-point that splits degenerate levels, and in PBEsol unless another came close there, so a higher one may be the true one. Only its likeliest places were calculated, so a lower one may have been missed. Only the nearest neighbours are listed, so longer bonds may be left out. In such a compound of Rh, HSE06's gap may be too wide as well as too narrow, and the levels' depths err with it. The edges' error also passes into the formation energies of charged states, and of those with a shallow or localised carrier.", "The remaining notes are on the crystal's structure and ground state.", "In our tests on compounds of Rh, Ir, Pd, Pt or Au with oxygen or a halogen, so narrow a gap in r²SCAN was typically 45 to 65% narrower than HSE06's, which may itself be too wide."], "on_the_method": {"known_error": "This sort of defect wasn't checked systematically, but donors' levels deeper than 0.1 eV were 0.4 eV from measured ones on average, and anion vacancies' 0.6 eV; formation energies were 0.5 eV off for Schottky and Frenkel pairs, nearly all in halides, and a like calculation of neutral oxygen vacancies was 0.8 eV off."}}, "run_times": {"this_property": ["Our DFT code, r²SCAN single point (20 atoms, 54 k-points): 7 s on 4 vCPUs (AMD EPYC).", "Our DFT code, HSE06 single point with band energies (20 atoms, 90 k-points, bands at 4 k-points): 3.0 min on 16 vCPUs (AMD EPYC).", "Our DFT code, r²SCAN single point with band energies (20 atoms, 96 k-points, bands at 4 k-points): 13 s on 4 vCPUs (AMD EPYC).", "Our DFT code, r²SCAN DFPT Γ-point phonons, permittivity and Born charges with their ground state (20 atoms, 120 k-points, further k-points of its own for the field's response): 73 s on 16 vCPUs (AMD EPYC).", "pydefect, finite-size charge corrections, 21 runs: 2 to 3 s each on 4 vCPUs (AMD EPYC), summing to 45 s.", "Its runs, timed or not, include those on the perfect crystal, and any on an element, but not those behind its hull of competing phases."]}}